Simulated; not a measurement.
{"formula": "Ac2Mn2As2O3", "space_group": "I4/mmm", "property": "band gap", "method": {"name": "HSE06, without phonons or spin–orbit coupling", "program": "dft", "known_error": "In our tests HSE06 and r²SCAN disagreed on which magnets are half-metals, as on Co₂MnSi and Co₂FeSi, and we have no test of one spin's gap against measurement."}, "notes": ["HSE06 exaggerates a metal's splitting of the spins, and can make a half-metal of one that really has no such gap, or no moments.", "The calculation keeps the crystal's symmetry, so it could miss a gap that needs orbitals or charges to order, or atoms to pair.", "The remaining notes are on the crystal's structure and ground state.", "Without a U, r²SCAN can turn an insulating oxide or halide with moments into a metal.", "r²SCAN can give a metal moments that are too large, or that the real one lacks, and can choose the wrong order."], "caution": "The crystal's structure or ground state is in some doubt; see the notes after the results.", "values": {"band_gap_eV": 0.0, "gap_of_one_spin_eV": 1.51}, "structure": {"cell": {"a": 4.193, "c": 18.778}, "sites": [["Mn", "4c", 0, 0.5, 0], ["Ac", "4e", 0, 0, 0.1809], ["As", "4e", 0, 0, 0.4128], ["O", "2a", 0, 0, 0], ["O", "4d", 0, 0.5, 0.25]], "relaxed_in": "r²SCAN", "starting_structure": "a calculated one from the Alexandria database"}, "ground_state": {"method": "r²SCAN", "program": "dft", "energy_above_hull_meV_per_atom": 116, "band_gap_eV": 0.0, "band_gap_with_spin_orbit_eV": 0.0, "magnetic_order": "ferromagnetic", "kind_of_order_is_decided_in_this_method": false}, "notes_on_the_results": {"notes": ["It is a half-metal in HSE06: the minority spin has a gap of 1.51 eV, with the Fermi level about 0.2 eV above the gap's lower edge.", "In r²SCAN it isn't a half-metal.", "The remaining notes are on the crystal's structure and ground state.", "The magnetic order is undecided, since the lowest states are too close to rank with confidence."]}, "run_times": {"this_property": ["HSE06 single point with band energies, 2 runs (9 atoms, 147 k-points, bands at 11 k-points, spin-polarised): 59 s to 2.2 min each on 32 vCPUs (Intel Xeon).", "PBEsol+U single point, 2 runs (9 atoms, 25 k-points, spin-polarised): 10 to 12 s each on 4 vCPUs (Intel Xeon).", "PBEsol+U search for the lowest filling of the orbitals (9 atoms, 25 k-points, spin-polarised, light settings): 6 s on 4 vCPUs (AMD EPYC).", "Together these used 1.7 vCPU-hours."]}}